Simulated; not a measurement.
{"formula": "Sc4Ir3Ag", "space_group": "R-3m", "property": "electric field gradients and quadrupole couplings", "method": {"name": "r²SCAN", "program": "dft", "known_error": "These runs use's own PAW data, which differ from the ground state's."}, "notes": ["The gradients are for atoms at rest. Vzz is the tensor's principal value of largest size. A coupling is the size of eQVzz/h, for the isotope's tabulated quadrupole moment Q (Stone, IAEA, INDC(NDS)-0833, 2021). A site's number counts its element's sites in the structure's order.", "Spin–orbit coupling is left out, which can move the gradients at and beside Ir. In our tests it moved some heavy elements' by next to nothing, and Bi's in Bi₂Se₃ by over half."], "caution": "Some of these results are doubtful; see the notes after them.", "values": {"sites": {"Sc1": {"Vzz_1e21_V_per_m2": -0.82, "asymmetry": 0.0, "isotope": "45Sc", "quadrupole_coupling_size_MHz": 4.38, "highest_NQR_line_MHz": 0.938}, "Sc2": {"Vzz_1e21_V_per_m2": 0.86, "asymmetry": 0.0, "isotope": "45Sc", "quadrupole_coupling_size_MHz": 4.58, "highest_NQR_line_MHz": 0.98}, "Ir1": {"Vzz_1e21_V_per_m2": 1.69, "asymmetry": 0.0, "Vzz_axis": "along c (towards a neighbouring Sc)", "isotope": "191Ir", "quadrupole_coupling_size_MHz": 33.3, "highest_NQR_line_MHz": 16.6}, "Ir2": {"Vzz_1e21_V_per_m2": -3.06, "asymmetry": 0.0, "Vzz_axis": "along c (towards a neighbouring Sc)", "isotope": "191Ir", "quadrupole_coupling_size_MHz": 60.5, "highest_NQR_line_MHz": 30.2}, "Ag": {"Vzz_1e21_V_per_m2": -0.7, "asymmetry": 0.0}}}, "structure": {"cell": {"a": 4.597, "c": 22.624}, "sites": [["Sc", "6c", 0, 0, 0.1219], ["Sc", "6c", 0, 0, 0.3727], ["Ir", "3a", 0, 0, 0], ["Ir", "6c", 0, 0, 0.25], ["Ag", "3b", 0, 0, 0.5]], "relaxed_in": "r²SCAN", "starting_structure": "a calculated one from the Alexandria database"}, "ground_state": {"method": "r²SCAN", "program": "dft", "energy_above_hull_meV_per_atom": 18, "magnetic_order": "none"}, "notes_on_the_results": {"notes": ["At Ir1, a coarser mesh of k-points changes the gradient by 6%.", "By Löwdin's projections in the DFT code, Ir1's d orbitals hold 8.16 electrons, and dxy + dx²−y² − (dxz + dyz)/2 − dz² is +0.02, with z along the axis of Vzz; Ir2's d orbitals hold 8.17 electrons, and dxy + dx²−y² − (dxz + dyz)/2 − dz² is −0.01, with z along the axis of Vzz. These counts move charge from anions to cations, so they compare only between sites with like neighbours, and to about 0.03 electron. A positive imbalance makes Vzz more positive, but uneven p orbitals, which aren't counted, often outweigh it.", "The gradient at Ir1 and Ir2 is less sure than the known error says.", "At Sc1, Sc2 and Ag, a coarser mesh of k-points may change the gradient by up to a quarter, or by 0.04 × 10²¹ V/m² where it is small.", "The remaining notes are on the crystal's structure and ground state.", "The crystal lies 18 meV per atom above another structure of this formula, one built by analogy with a form of Sc₄OsIr₃, in space group P4/mmm."]}, "run_times": {"this_property": ["r²SCAN single point with electric field gradients (8 atoms, 2,916 k-points): 2.3 min on 4 vCPUs (Intel Xeon).", "r²SCAN single point with electric field gradients on a coarser k-mesh as a check (8 atoms, 1,372 k-points): 22 s on 4 vCPUs (Intel Xeon).", "r²SCAN single point (8 atoms, 864 k-points): 28 s on 4 vCPUs (Intel Xeon).", "Together these used 13 vCPU-minutes."]}}